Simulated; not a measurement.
{"formula": "Ga2O3", "space_group": "C2/m", "property": "point defect", "of": {"defect": "interstitial Ta"}, "method": {"name": "DD-RSH-CAM supercell at one k-point, with the atoms relaxed from where r²SCAN left them after a search in PBEsol, and corrected for its size, with r²SCAN's changes of energy in a larger supercell of 160 atoms", "program": "VASP 6.6.1, with our DFT code for the band gap and the permittivities, and pydefect 0.10.1 for the correction", "known_error": "Only four levels of V to Ni in semiconductors were checked, which were 0.5 eV from measured ones on average and up to 1.2; those tests had no larger supercell, no relaxation in the hybrid and no 4d or 5d guest. This method failed a later check on impurities of many sorts, though it would have passed without the cases in Ge. It missed 6 of 24 measured levels, and we allowed at most a fifth. With each missed one put at a band edge, it was off by 19% of the gap on average, and a guess of mid-gap by 28%. That leaves out 82 more, which it hadn't settled or hadn't been run for. Of the 17 in hosts other than Ge it missed 3, and was off by 14%, against that guess's 25%."}, "notes": ["Charges from +5 to +1 were calculated, in a supercell of 80 atoms whose images lie 9.5 Å apart. There, at one mean-value k-point, away from Γ, VASP relaxed 37 defect structures with PBEsol, and then, with r²SCAN, the best at each charge that the defect held. A relaxation stops, often at its first step in the second functional, once it is predicted to gain under 4 meV more in the first or 8 meV in the second, and that gain is counted. One that runs out of steps may have up to 50 meV left. The size correction (after Kumagai and Oba) uses a static permittivity of 10.0 to 12.4 by axis.", "Each charge's spin was chosen at a k-point that splits degenerate levels, and in PBEsol unless another came close there, so a higher one may be the true one. Only its likeliest places were calculated, so a lower one may have been missed. Only the nearest neighbours are listed, so longer bonds may be left out.", "In our tests on nine oxides of Zn, Cd or main-group metals, DD-RSH-CAM's gap was always wider than the measured one, by 0.7 eV on average. So this gap may be too wide, and levels may lie nearer one edge or both than is given.", "Spin–orbit coupling is left out, though it is strong in the 5d shell of Ta, so any level or spin that involves that shell is less sure.", "The remaining notes are on the crystal's structure and ground state.", "The gap in r²SCAN is typically 20 to 30% too narrow, by our tests."], "caution": "Some of these results are doubtful; see the notes after them.", "values": {"host_band_gap_eV": 5.73, "stable_charges": null, "transition_levels": [{"charges": "+5/+3", "above_valence_band_eV": 3.71, "below_conduction_band_eV": 2.02}, {"charges": "+3/+2", "above_valence_band_eV": null, "below_conduction_band_eV": null}, {"charges": "+2/+1", "above_valence_band_eV": null, "below_conduction_band_eV": null}, {"charges": "+1/0", "above_valence_band_eV": null, "below_conduction_band_eV": null}]}, "structure": {"cell": {"a": 12.255, "b": 3.039, "c": 5.808, "beta": 103.81}, "sites": [["Ga", "4i", 0.0905, 0, 0.2948], ["Ga", "4i", 0.3413, 0, 0.1855], ["O", "4i", 0.1642, 0, 0.6092], ["O", "4i", 0.1733, 0, 0.0635], ["O", "4i", 0.4963, 0, 0.7562]], "relaxed_in": "r²SCAN", "starting_structure": "a measured one from the Crystallography Open Database"}, "ground_state": {"method": "r²SCAN", "program": "our DFT code", "energy_above_hull_meV_per_atom": 0, "magnetic_order": "none"}, "notes_on_the_results": {"notes": ["VASP then relaxed the perfect cell and six of the defect's structures in DD-RSH-CAM, on the same lattice. The perfect cell's atoms moved by up to 0.05 Å, which gained 0.13 eV, and the defect's structures were given the same moves beforehand. The valence-band top is the perfect cell's highest level, moved by r²SCAN's step from its k-point to the true top. The gap of 5.73 eV is DD-RSH-CAM's by our DFT code on r²SCAN's structure, plus the 0.06 eV by which relaxing widened it at the cell's k-point. DD-RSH-CAM's share of exact exchange falls from 100% at short range to 26% at long range, which is the inverse of the crystal's electronic permittivity, and is half way between at 0.3 Å.", "With r²SCAN, VASP also relaxed the states that are stable or nearly so in a larger supercell, of 160 atoms whose images lie 12.2 Å apart, and corrected them likewise. That changed their energies by +0.77 eV at +5, +0.10 eV at +4 and +0.04 eV at +3. DD-RSH-CAM wasn't run in that cell, and its energies at those charges are given the same changes. A still larger cell might move a level by up to as much again, either way.", "As the Fermi level rises through the gap, the defect's charge seems to go from +5 to +3, then +2, then +1, then 0. (+5/+3) lies 3.71 eV above the valence-band top and 2.02 eV below the conduction-band bottom. It takes more than one electron at once, but there the charge +4 lies 0.08 eV higher, so near that a negative U isn't shown. (+3/+2) isn't settled: at a charge of +2, no state was found that holds its electron, but with a calculated band mass of 0.26 free-electron masses that would be bound too tightly for a hydrogen-like model. (+2/+1) isn't settled: at a charge of +2, no state was found that holds its electron, but with a calculated band mass of 0.26 free-electron masses that would be bound too tightly for a hydrogen-like model. (+1/0) isn't settled: at a charge of +1, a further electron may well be held like the one before it, but this method can't show by how much. It isn't known whether the defect can turn negative.", "Counting from the valence-band top, the study from r²SCAN's energies, in HSE06's gap of 4.2 eV, has (+5/+3) at 2.65 eV; (+3/+2) not settled; (+2/+1) not settled; (+1/0) not settled. That puts (+5/+3) 1.53 eV below HSE06's conduction-band bottom. Not all of that study's levels are settled.", "At a charge of +3, it has 5 O at 1.88 to 2.28 Å, and one Ga atom has moved 1.5 Å away from it. At a charge of +5, it has 6 O at 1.84 to 2.20 Å, and 2 Ga atoms have moved 1.4 to 1.5 Å away from it.", "At a charge of +1 it can rearrange, but the best such structure that was found misses being stable by 0.18 eV where it comes nearest: it has 4 O at 1.88 to 2.06 Å, and one Ga atom has moved 1.2 Å away from it.", "In DD-RSH-CAM some of the charge is in a band at a charge of +2, so that state is left out.", "The defect's own relaxation in DD-RSH-CAM gained 0.20 eV at +5, 0.31 eV at +4, 0.12 eV at +3 and 0.27 eV at +1.", "The following capture's numbers are only for information, and aren't settled, since one of its two states isn't counted as stable. At a charge of +3 the defect can capture a hole from the valence-band top, which frees 3.63 eV. The atoms then move, by 6.5 amu^½ Å in mass-weighted distance, and give 1.80 eV to phonons, so the emission peaks at 1.83 eV. Of that relaxation, 0.53 eV is the correction for the cell's size, mostly for the ions' polarisation beyond it. The motion and its forces are only those within the cell. By the forces that set off that motion, the phonons' mean energy is 56 meV, and so the Huang–Rhys factor is 32. That makes the band 0.75 eV wide at half its height in the cold, and 0.84 eV at 300 K. The two states' parabolas cross 0.47 eV up, which is the classical barrier to capture without light. Any error in DD-RSH-CAM's gap passes into these energies. This capture is at the level (+4/+3), 3.63 eV above the valence-band top and 2.10 eV below the conduction-band bottom. That isn't among the levels above, since the state at a charge of +4 misses being stable by 0.08 eV where it comes nearest. In that state, with one unpaired electron and 83% of the atoms' spin on one Ta, it has 6 O at 1.90 to 2.20 Å, and one Ga atom has moved 1.7 Å away from it.", "Where Ta has a partly filled d or f shell, its levels are less sure, since its starting structures and spins come from semilocal functionals, and a hybrid too can misplace such a shell. At a charge of +5 the correction for the cell's size is 4.4 eV. It takes the charge as a point, and hasn't been tested here at so high a charge, so what rests on that state is less sure than usual.", "These further numbers aren't settled. A state at a charge of +2 isn't counted, since some of the charge is in a band. If it is counted, then by DD-RSH-CAM's own states, at +5, +4, +3, +2 and +1, (+3/+2) lies 0.43 eV below the conduction-band bottom, and (+2/+1) lies 0.24 eV inside the conduction band. The energy of so spread an electron depends on the cell. At its one k-point, the perfect crystal's lowest empty level lies 0.94 eV above the conduction-band bottom, and the electron gains up to 0.50 eV by exchange with itself.", "This defect has no settled list of stable charges in HSE06 or DD-RSH-CAM, so the functionals aren't compared on those, or on whether it has donor or acceptor levels. The one level that can be compared is (+5/+3): r²SCAN, HSE06 and DD-RSH-CAM put it 63%, 62% and 65% of the way up their gaps, and differ by 3% of the gap. Levels that aren't settled in r²SCAN, HSE06 or DD-RSH-CAM are left out of this comparison, and the functionals may differ more on those. These results aren't independent: each hybrid starts from r²SCAN's structures and spins and tries no other charge, and r²SCAN takes HSE06's band edges.", "Across a series of dopants between the atoms in this crystal, r²SCAN, HSE06 and DD-RSH-CAM mostly agree on the trend of the levels that all three give as values. Among 9 dopants, 30 pairs of those levels have the same charges and lie at least 5% of the gap apart in some functional, and all three put 28 of these pairs in the same order. That leaves out any level that one of them doesn't settle, on which they may agree less. On whether a dopant can turn positive, negative, both or neither anywhere in the gap, they agree for 9 of the 9 whose stable charges all three give."]}, "run_times": {"this_property": ["Our DFT code, r²SCAN DFPT permittivity and Born charges with their ground state (10 atoms, 96 k-points, further k-points of its own for the field's response): 20 s on 4 vCPUs (AMD EPYC 9R45).", "Our DFT code, RPA@r²SCAN dielectric matrix at one q-point with its ground state (10 atoms, 6 k-points, 943 empty bands, 150 eV screening cutoff): 6 s on 16 vCPUs (AMD EPYC).", "Our DFT code, DD-RSH-CAM single point (10 atoms, 72 k-points): 25 s on 16 vCPUs (AMD EPYC).", "Our DFT code, DD-RSH-CAM's screened stand-in single point with band energies (10 atoms, 72 k-points, bands at 5 k-points): 52 s on 16 vCPUs (AMD EPYC).", "Our DFT code, r²SCAN single point (10 atoms, 96 k-points): 14 s on 4 vCPUs (Intel Xeon).", "Our DFT code, HSE06 single point with band energies (10 atoms, 72 k-points, bands at 5 k-points): 32 s on 16 vCPUs (Intel Xeon).", "Our DFT code, r²SCAN single point with band energies (10 atoms, 200 k-points, bands at 4 k-points): 5 s on 4 vCPUs (Intel Xeon).", "Our DFT code, r²SCAN DFPT Γ-point phonons, permittivity and Born charges with their ground state (10 atoms, 96 k-points, further k-points of its own for the field's response): 20 s on 16 vCPUs (Intel Xeon).", "pydefect, finite-size charge corrections, 56 runs: 1 to 4 s each on 4 vCPUs, summing to 1.9 min.", "Its runs, timed or not, include those on the perfect crystal, and the semilocal search for the defect's structures."]}}